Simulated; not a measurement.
{"formula": "Rb2HgPtBr6", "space_group": "Fm-3m", "property": "plasma frequency and Fermi velocity", "method": {"name": "r²SCAN+rVV10", "program": "The DFT code and BoltzTraP2 26.3.1", "known_error": "In our tests on 28 metals, its plasma frequencies missed the measured ones by 13% in the median and were mostly too high, most of all in the magnets Fe and FeSn, at 1.7 and 2.6 times the measured."}, "notes": ["BoltzTraP2 interpolated the bands from 413 irreducible k-points. The sums over the Fermi surface are at 300 K, without spin–orbit coupling. The plasma frequency is Drude's, unscreened. All electrons are taken to have one mean free path λ, which isn't calculated. Correlations that make electrons heavier are left out."], "caution": "Some of these results are doubtful; see the notes after them.", "structure": {"cell": {"a": 10.815}, "sites": [["Rb", "8c", 0.25, 0.25, 0.25], ["Hg", "4a", 0, 0, 0], ["Pt", "4b", 0.5, 0.5, 0.5], ["Br", "24e", 0.2661, 0, 0]], "relaxed_in": "r²SCAN+rVV10", "starting_structure": "a calculated one from the Alexandria database"}, "values": {"plasma_frequency_eV": 1.03, "rms_fermi_velocity_1e5_m_per_s": 4.75, "resistivity_times_mean_free_path_1e-16_ohm_m2": 277}, "ground_state": {"method": "r²SCAN+rVV10", "program": "dft", "energy_above_hull_meV_per_atom": 77, "magnetic_order": "none"}, "notes_on_the_results": {"notes": ["On their own k-mesh, these sums have 0.057 states per eV and atom at the Fermi level.", "In this method it has few carriers, whose number rests on a slight overlap of the bands, so these figures are only rough.", "The remaining notes are on the crystal's structure and ground state.", "The ground state's bands, in r²SCAN+rVV10, touch or overlap only slightly, and that functional can close a real gap."]}, "run_times": {"this_property": ["r²SCAN+rVV10 single point with band energies, 2 runs (10 atoms, 5×5×5 k-mesh): 16 s (bands at 16 k-points) and 21 s (bands at 35 k-points) on 4 vCPUs (Intel Xeon).", "r²SCAN+rVV10 single point with band energies, 7 runs (10 atoms, 5×5×5 k-mesh): from 7 s (bands at 165 k-points) to 23 s (bands at 413 k-points) on 16 vCPUs (Intel Xeon), summing to 1.8 min.", "BoltzTraP2, band interpolation and Boltzmann transport, 5 runs (10 atoms, 3 bands): from 5 s (165 irreducible k-points) to 7 s (35 irreducible k-points) on 4 vCPUs (Intel Xeon), summing to 30 s.", "Together these used 33 vCPU-minutes."]}}